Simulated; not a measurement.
{"formula": "RbTh2(PO4)3", "space_group": "C2/c", "property": "elastic stiffness", "method": {"name": "r²SCAN, from the stresses under strains of about 1% with the atoms relaxed, at 0 K", "program": "dft", "known_error": "In our tests of r²SCAN on semiconductors and insulators without moments, the bulk modulus was typically 6% from the measured one (167 crystals), and the shear modulus 4%, mostly too high (57)."}, "notes": ["The constants are the independent ones, in Voigt's notation, with x along a and y in the plane of a and b.", "The first three moduli are a polycrystal's, as Hill's means of Reuss's and Voigt's bounds, and they give the sound speeds and the Debye temperature. The hydrostatic bulk modulus is a single crystal's, in the limit of zero pressure. The minimum conductivity is Cahill's estimate of what vibrations alone would carry in the same solid fully disordered, at high temperature, and isn't the crystal's.", "An elastically stable crystal can still have unstable vibrations.", "The values leave out spin–orbit coupling.", "The remaining notes are on the crystal's structure and ground state.", "The gap in r²SCAN is typically 20 to 30% too narrow, by our tests."], "structure": {"cell": {"a": 17.826, "b": 6.913, "c": 8.164, "beta": 102.45}, "sites": [["Rb", "4e", 0, 0.0947, 0.25], ["Th", "8f", 0.1542, 0.4067, 0.0331], ["P", "4e", 0, 0.5957, 0.25], ["P", "8f", 0.1915, 0.0899, 0.6822], ["O", "8f", 0.0264, 0.2841, 0.9099], ["O", "8f", 0.0715, 0.47, 0.2443], ["O", "8f", 0.1444, 0.0953, 0.1517], ["O", "8f", 0.1547, 0.2546, 0.5697], ["O", "8f", 0.2035, 0.1518, 0.8701], ["O", "8f", 0.224, 0.4496, 0.3302]], "relaxed_in": "r²SCAN", "starting_structure": "a calculated one from the Materials Project"}, "values": {"bulk_modulus_GPa": 96.0, "shear_modulus_GPa": 48.5, "young_modulus_GPa": 125, "poisson_ratio": 0.28, "elastically_stable": true, "elastic_constants_GPa": {"C11": 173, "C12": 55.3, "C13": 51.4, "C22": 217, "C23": 66.0, "C33": 143, "C44": 47.3, "C55": 51.4, "C66": 32.3, "C15": 2.7, "C25": 7.3, "C35": 0.2, "C46": 2.8}, "density_g_per_cm3": 5.64, "hydrostatic_bulk_modulus_GPa": 94.4, "bulk_modulus_bounds_GPa": [94.4, 97.5], "shear_modulus_bounds_GPa": [46.9, 50.2], "universal_anisotropy_index": 0.39, "bulk_over_shear_modulus": 1.98, "young_moduli_along_x_y_z_GPa": [149, 179, 115], "linear_compressibilities_along_x_y_z_per_TPa": [3.69, 2.29, 4.61], "longitudinal_sound_speed_km_per_s": 5.34, "transverse_sound_speed_km_per_s": 2.93, "mean_sound_speed_km_per_s": 3.27, "debye_temperature_K": 407, "minimum_lattice_thermal_conductivity_W_per_m_K": 1.1}, "measured": ["Measured on RbTh2(PO4)3 (monoclinic, Cc): density 5.804 g/cm³ (X-ray diffraction)."], "ground_state": {"method": "r²SCAN", "program": "dft", "energy_above_hull_meV_per_atom": 0, "magnetic_order": "none"}, "run_times": {"this_property": ["r²SCAN relaxation in a fixed cell for the elastic constants, 9 runs (36 atoms, 48 k-points): from 25 s (4 steps) to 56 s (6 steps) on 16 vCPUs (AMD EPYC), summing to 5.9 min."]}}